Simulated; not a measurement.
{"property": "hyperfine couplings of a paramagnetic defect, as ESR and ENDOR would see them", "host": "diamond", "formula": "C", "defect": "B on a site of C next to Mg on a site of C", "symbol": "B_C–Mg_C", "charge": 1, "spin_S": "1", "method": "Every coupling is calculated by DFT, and not measured, in the plane-wave PAW program VASP 6.6.1 (a patched build), with the tensors as in Szász, Hornos, Marsman and Gali (Phys. Rev. B 88, 075202). Each is under its method's name: the screened hybrid HSE06; DD-PBE0, an unscreened hybrid with a share of 1/ε∞ = 0.173 of exact exchange (with ε∞ from r²SCAN in our DFT code); the meta-GGA r²SCAN; or the GGA PBEsol. With less exact exchange a trapped carrier tends to spread further. The cell has 216 sites, on r²SCAN's lattice from our DFT code, with the Γ point alone, a cutoff of 405 eV and the PAW files B, C and Mg_pv. The starting structure and the spin came from an earlier search over sites, shapes and spins, in r²SCAN and HSE06 in our DFT code. HSE06 relaxed it at that spin, aiming at forces under 0.05 eV/Å. Each method was then made self-consistent at that one structure and spin, from HSE06's orbitals. The contact term includes VASP's perturbative term for the core's polarisation at B and C, which VASP finds with a GGA's potential in every method. It leaves out the frozen core's polarisation at Mg. The calculation is scalar-relativistic, with no spin–orbit coupling, and so has no g shift and no orbital term. It has no vibrations either. Nuclear spins, moments and abundances are from EasySpin's table, after Stone (IAEA INDC(NDS)-0658 and 0650).", "lab_check": "For nuclei other than transition-metal guests' own, the method passed its check against 73 measured couplings of 45 centres: HSE06's median error in a coupling's size was 7%, with 65 within 30%. DD-PBE0's was 7%, r²SCAN's 10% and PBEsol's 19%. HSE06's median error in 16 measured quadrupole couplings' sizes was 8%, and 58 of 71 centres had the point group of their source's model. Signs weren't checked, and many of the measured values were read from abstracts or from others' tables. Another 8 measured centres have no finished calculation.", "known_error": "In tests in HSE06 on a few centres, the largest coupling of the atom with the most spin changed by up to 7% in a cell twice as large (5 centres, in SiC, AlN, Si₃N₄ and HfO₂), by up to 3% with a higher cutoff and finer grids (9 centres), and by under 1% when relaxed further (10). In the first two of those tests, weaker couplings changed by up to 11% and 6%. All of those were at the Γ point. For five more centres in smaller cells of InGaZnO₄, In₂O₃ and ZnO, three of them at a mean-value point, the higher cutoff and finer grids changed none by over 4%. In narrower gaps the spin reaches further, and the errors are larger: for Se⁺ in Si, in PBEsol, 512 sites on a mesh changed the nearest Si's coupling by about 20%, and a weaker one by over a factor of two. Each PAW file was tested on a few small radicals or free ions, against all-electron X2C in PySCF in the same functional, with the coupling's operator by our own code. Each isotope below has VASP's error in a for the worst test with s-like spin, and for the worst with pure p or d spin, whose a comes from polarisation alone, where there was such a test. Those errors are percentages of the all-electron HSE06 value, and a positive one lies on the side away from zero. With p or d spin, much of r²SCAN's and PBEsol's difference from HSE06 in a is this error in the core's treatment, so b and the atoms' spins compare the functionals more fairly. The field gradients weren't tested in that way. Quadrupole couplings of B, Zn, Ga, Ge and In may be somewhat off. Searching 61 defects again, with three times the random moves, found a lower state at 7 of their 183 stable charges (4%).", "definitions": "Couplings are for H = S·A·I, with the state's whole spin S, and include the sign of the isotope's magnetic moment. The isotropic part a is the contact term. The axial part b is half of the dipolar principal value of largest size, so an axial tensor has a + 2b along its axis and a − b across it. At g = 2, 28.0 MHz splits a line by 1 mT. Vzz is the electric field gradient's principal value of largest size, and η is |Vxx − Vyy|/|Vzz|. In the methods other than HSE06, b and Vzz are from the principal values whose axes lie nearest to HSE06's. An atom's spin is the net spin, in electrons, of all the space that is nearer to it than to any other atom, so a vacancy's is shared among its neighbours. The parts by angular momentum are those within its PAW sphere, which misses much of a diffuse orbital and can take in some of a neighbour's. Places are in Å from the defect's middle. They and the axes are in the Cartesian frame of the primitive cell below. A small v is a vacancy.", "notes": ["A list of an atom's neighbours stops at twelve, so more can lie within its range of lengths."], "structure_in_HSE06": {"in_words": "One B lies 0.63 Å from a 4-fold site of C, with 3 C at 1.53 Å and 1 Mg at 1.87 Å. One Mg lies 0.31 Å from a 4-fold site of C, with 1 B at 1.87 Å and 11 C at 1.92 to 2.57 Å. Those two atoms are 1.87 Å apart.", "atoms_as_element_x_y_z_spin": ["B 0.54 0.54 -0.54 0.00", "Mg -0.54 -0.54 0.54 0.12", "C 1.10 -0.76 -1.10 0.00", "C -0.76 1.10 -1.10 0.00", "C 1.10 1.10 0.76 0.00", "C -1.76 0.31 1.76 0.42", "C -1.76 -1.76 -0.31 0.42", "C 0.31 -1.76 1.76 0.42", "C 1.99 1.99 -0.18 0.00", "C 0.18 1.99 -1.99 0.00", "C 1.99 0.18 -1.99 0.00"]}, "spin_on_all_atoms_by_element": {"HSE06": {"B": 0.0, "C": 1.89, "Mg": 0.12}, "DD-PBE0": {"B": 0.0, "C": 1.89, "Mg": 0.12}, "r²SCAN": {"B": 0.0, "C": 1.89, "Mg": 0.11}, "PBEsol": {"B": 0.0, "C": 1.88, "Mg": 0.11}}, "isotopes": {"²⁵Mg": {"I": "5/2", "γ/2π_MHz/T": -2.608, "Q_barn": 0.199, "natural_abundance_percent": 10.0, "tests_on_radicals": {"with s-like spin": {"all_electron_a_in_HSE06_MHz": -177, "VASP's_error_percent": {"HSE06": 0, "r²SCAN": -6, "PBEsol": 0}}, "VASP's_error_in_b_in_HSE06_percent": 1}}, "¹¹B": {"I": "3/2", "γ/2π_MHz/T": 13.663, "Q_barn": 0.04059, "natural_abundance_percent": 80.1, "tests_on_radicals": {"with s-like spin": {"all_electron_a_in_HSE06_MHz": 375, "VASP's_error_percent": {"HSE06": 1, "r²SCAN": 2, "PBEsol": 4}}, "with pure p spin": {"all_electron_a_in_HSE06_MHz": -22.0, "VASP's_error_percent": {"HSE06": 99, "r²SCAN": -81, "PBEsol": 5}}, "VASP's_error_in_b_in_HSE06_percent": 2}}, "¹³C": {"I": "1/2", "γ/2π_MHz/T": 10.708, "natural_abundance_percent": 1.07, "tests_on_radicals": {"with s-like spin": {"all_electron_a_in_HSE06_MHz": 288, "VASP's_error_percent": {"HSE06": 1, "r²SCAN": 9, "PBEsol": 5}}, "with pure p spin": {"all_electron_a_in_HSE06_MHz": 83.2, "VASP's_error_percent": {"HSE06": 5, "r²SCAN": 40, "PBEsol": 19}}, "VASP's_error_in_b_in_HSE06_percent": 3}}}, "about_the_shells": "No symmetry was imposed on the runs. The approximate point group has those of the crystal's operations that keep the nearby atoms within 0.07 Å (0.2 Å in a flexible network, if its bonds match), and the main spins and their couplings within 15%, in HSE06 or on a mesh if one was run. Spins and tensors are averaged over it, since the supercell and its k-point often have less symmetry than the defect. Where they split like nuclei by more than that, the group found is too low. A shell is the nuclei of one element that lie about as far from the defect's middle and whose principal values match within about 5% of the largest, by symmetry or by chance. Its values are their mean, and its place, neighbours and axis are those of one of them. Only the defect's own atoms, those with the most spin and the most strongly coupled are given, and none that lies nearly as close to the defect's image in the next cell. The values are for one frozen structure, whose spin can be gathered on fewer atoms than ESR finds. A real centre that hops or tunnels between like distortions shows their average, and one on another of the host's sites may differ.", "approximate_point_group": "C3v", "shells": [{"nucleus": "²⁵Mg", "count": 1, "role": "the defect's own", "place_Å": "-0.54 -0.54 0.54", "from_the_nearest_atom_with_the_most_spin_Å": 1.92, "neighbours": "1 B at 1.87 Å and 11 C at 1.92 to 2.57 Å", "spin_on_each_atom": {"HSE06": 0.116, "DD-PBE0": 0.116, "r²SCAN": 0.11, "PBEsol": 0.114}, "spin_in_its_sphere_in_HSE06": {"s": -0.015, "p": 0.065, "d": 0.039}, "isotropic_a_MHz": {"HSE06": 20.2, "DD-PBE0": 17.3, "r²SCAN": 13.9, "PBEsol": 8.19}, "axial_b_MHz": {"HSE06": 2.51, "DD-PBE0": 2.44, "r²SCAN": 2.26, "PBEsol": 2.23}, "principal_values_in_HSE06_MHz": [25.3, 17.7, 17.7], "axis_of_b_in_HSE06": "-0.58 -0.58 0.58", "quadrupole_coupling_eQVzz/h_MHz": {"HSE06": -1.31, "DD-PBE0": -0.92, "r²SCAN": -0.72, "PBEsol": 1.07}, "η_in_HSE06": 0.0}, {"nucleus": "¹¹B", "count": 1, "role": "the defect's own", "place_Å": "0.54 0.54 -0.54", "from_the_nearest_atom_with_the_most_spin_Å": 3.26, "neighbours": "3 C at 1.53 Å and 1 Mg at 1.87 Å", "spin_on_each_atom": {"HSE06": -0.003, "DD-PBE0": -0.002, "r²SCAN": -0.002, "PBEsol": 0.001}, "spin_in_its_sphere_in_HSE06": {"s": -0.002, "p": 0.001}, "isotropic_a_MHz": {"HSE06": -6.04, "DD-PBE0": -5.54, "r²SCAN": -5.35, "PBEsol": -3.76}, "core's_part_of_a_in_HSE06_MHz": -0.34, "axial_b_MHz": {"HSE06": 0.19, "DD-PBE0": 0.16, "r²SCAN": 0.12, "PBEsol": 0.09}, "principal_values_in_HSE06_MHz": [-6.23, -6.23, -5.67], "axis_of_b_in_HSE06": "0.58 0.58 -0.58", "quadrupole_coupling_eQVzz/h_MHz": {"HSE06": 4.86, "DD-PBE0": 4.78, "r²SCAN": 4.74, "PBEsol": 4.45}, "η_in_HSE06": 0.0}, {"nucleus": "¹³C", "count": 3, "role": "the one with the most spin in HSE06", "place_Å": "-1.76 -1.76 -0.31", "neighbours": "3 C at 1.48 to 1.50 Å and 1 Mg at 1.92 Å", "spin_on_each_atom": {"HSE06": 0.417, "DD-PBE0": 0.404, "r²SCAN": 0.393, "PBEsol": 0.354}, "spin_in_its_sphere_in_HSE06": {"s": 0.02, "p": 0.272}, "isotropic_a_MHz": {"HSE06": 38.5, "DD-PBE0": 34.1, "r²SCAN": 43.7, "PBEsol": 23.8}, "core's_part_of_a_in_HSE06_MHz": -29.5, "axial_b_MHz": {"HSE06": 25.2, "DD-PBE0": 24.5, "r²SCAN": 24.5, "PBEsol": 21.2}, "principal_values_in_HSE06_MHz": [89.0, 13.5, 13.0], "axis_of_b_in_HSE06": "0.56 0.56 0.60"}, {"nucleus": "¹³C", "count": 6, "place_Å": "-3.41 -1.61 -1.98", "from_the_nearest_atom_with_the_most_spin_Å": 2.35, "neighbours": "4 C at 1.53 to 1.54 Å", "spin_on_each_atom": {"HSE06": 0.036, "DD-PBE0": 0.036, "r²SCAN": 0.037, "PBEsol": 0.035}, "spin_in_its_sphere_in_HSE06": {"s": 0.004, "p": 0.024}, "isotropic_a_MHz": {"HSE06": 11.5, "DD-PBE0": 11.0, "r²SCAN": 12.5, "PBEsol": 9.64}, "core's_part_of_a_in_HSE06_MHz": -2.44, "axial_b_MHz": {"HSE06": 2.53, "DD-PBE0": 2.53, "r²SCAN": 2.64, "PBEsol": 2.42}, "principal_values_in_HSE06_MHz": [16.6, 9.06, 8.92], "axis_of_b_in_HSE06": "0.62 0.46 0.64"}, {"nucleus": "¹³C", "count": 3, "place_Å": "-3.41 0.18 3.41", "from_the_nearest_atom_with_the_most_spin_Å": 2.34, "neighbours": "4 C at 1.53 to 1.55 Å", "spin_on_each_atom": {"HSE06": 0.034, "DD-PBE0": 0.034, "r²SCAN": 0.036, "PBEsol": 0.034}, "spin_in_its_sphere_in_HSE06": {"s": 0.004, "p": 0.023}, "isotropic_a_MHz": {"HSE06": 11.6, "DD-PBE0": 11.2, "r²SCAN": 12.7, "PBEsol": 9.87}, "core's_part_of_a_in_HSE06_MHz": -2.34, "axial_b_MHz": {"HSE06": 2.42, "DD-PBE0": 2.43, "r²SCAN": 2.54, "PBEsol": 2.33}, "principal_values_in_HSE06_MHz": [16.5, 9.27, 9.12], "axis_of_b_in_HSE06": "0.61 -0.51 -0.61"}, {"nucleus": "¹³C", "count": 3, "place_Å": "-0.71 -2.52 2.52", "from_the_nearest_atom_with_the_most_spin_Å": 1.48, "neighbours": "4 C at 1.48 to 1.55 Å", "spin_on_each_atom": {"HSE06": 0.0, "DD-PBE0": 0.002, "r²SCAN": 0.0, "PBEsol": 0.008}, "spin_in_its_sphere_in_HSE06": {"s": -0.002, "p": -0.005}, "isotropic_a_MHz": {"HSE06": -7.79, "DD-PBE0": -7.05, "r²SCAN": -7.12, "PBEsol": -5.25}, "core's_part_of_a_in_HSE06_MHz": 0.3, "axial_b_MHz": {"HSE06": 0.92, "DD-PBE0": 0.95, "r²SCAN": 0.98, "PBEsol": 1.01}, "principal_values_in_HSE06_MHz": [-8.98, -8.45, -5.94], "axis_of_b_in_HSE06": "-0.29 0.68 -0.68"}, {"nucleus": "¹³C", "count": 6, "place_Å": "-2.53 1.09 0.73", "from_the_nearest_atom_with_the_most_spin_Å": 1.5, "neighbours": "4 C at 1.50 to 1.56 Å", "spin_on_each_atom": {"HSE06": 0.011, "DD-PBE0": 0.013, "r²SCAN": 0.011, "PBEsol": 0.018}, "spin_in_its_sphere_in_HSE06": {"s": -0.002, "p": 0.003}, "isotropic_a_MHz": {"HSE06": -5.84, "DD-PBE0": -5.3, "r²SCAN": -5.06, "PBEsol": -3.99}, "core's_part_of_a_in_HSE06_MHz": -0.5, "axial_b_MHz": {"HSE06": 1.47, "DD-PBE0": 1.49, "r²SCAN": 1.57, "PBEsol": 1.49}, "principal_values_in_HSE06_MHz": [-7.77, -6.84, -2.9], "axis_of_b_in_HSE06": "-0.67 0.74 -0.11"}, {"nucleus": "¹³C", "count": 6, "place_Å": "2.86 -4.29 0.72", "from_the_nearest_atom_with_the_most_spin_Å": 3.74, "neighbours": "4 C at 1.53 to 1.54 Å", "spin_on_each_atom": {"HSE06": 0.009, "DD-PBE0": 0.009, "r²SCAN": 0.01, "PBEsol": 0.01}, "spin_in_its_sphere_in_HSE06": {"s": 0.001, "p": 0.006}, "isotropic_a_MHz": {"HSE06": 2.28, "DD-PBE0": 2.24, "r²SCAN": 2.57, "PBEsol": 2.06}, "core's_part_of_a_in_HSE06_MHz": -0.59, "axial_b_MHz": {"HSE06": 0.75, "DD-PBE0": 0.76, "r²SCAN": 0.84, "PBEsol": 0.8}, "principal_values_in_HSE06_MHz": [3.78, 1.6, 1.47], "axis_of_b_in_HSE06": "0.69 -0.66 -0.29"}], "zero_field_splitting": {"about": "It's for H = D(Sz² − S(S+1)/3) + E(Sx² − Sy²), and has only the electrons' magnetic dipole interaction, in one spin-polarised determinant. That leaves out spin–orbit coupling, which matters beside heavier atoms, or where two spins share one atom or a diatomic. It isn't corrected for spin contamination, which can change it by tens of per cent. A D or an E under about 150 MHz can be wholly the supercell's, and where E is near D/3, D's sign means little. Unless symmetry makes it zero, a small E beside a large D is rough, and is given only as a bound. It missed its check against 8 measured centres in diamond, SiC and h-BN: HSE06's median error in D's size was 42%, with 6 too large, and PBEsol's was 23%.", "D_MHz": {"HSE06": 2410, "DD-PBE0": 2289, "r²SCAN": 2241, "PBEsol": 1942}, "size_of_E_MHz": {"HSE06": 0, "DD-PBE0": 0, "r²SCAN": 0, "PBEsol": 0}, "axis_in_HSE06": "-0.58 -0.58 0.58"}, "agreement_between_methods": {"about": "Each is against HSE06. The overlap is 1 − Σ|s − s′|/Σ(|s| + |s′|) over all atoms, and is 1 where their spins are the same. The counts and the mean are over the shells above that have a principal value of 5 MHz or more in HSE06, and the mean is of the changes' sizes, in the principal value whose axis lies nearest to that of HSE06's largest.", "DD-PBE0": {"overlap_of_the_atoms'_spins": 0.98, "shells_with_the_same_sign_of_a": "7 of 7", "same_strongest_shell": true, "mean_change_in_the_largest_principal_value_percent": 7}, "r²SCAN": {"overlap_of_the_atoms'_spins": 0.96, "shells_with_the_same_sign_of_a": "7 of 7", "same_strongest_shell": true, "mean_change_in_the_largest_principal_value_percent": 11}, "PBEsol": {"overlap_of_the_atoms'_spins": 0.9, "shells_with_the_same_sign_of_a": "7 of 7", "same_strongest_shell": true, "mean_change_in_the_largest_principal_value_percent": 27}}, "host_crystal": {"space_group": "Fd-3m", "primitive_cell_Å": ["0.0000 1.7799 -1.7799", "-1.7799 -1.7799 0.0000", "0.0000 1.7799 1.7799"], "supercell_matrix": [[-3, 0, 3], [-3, 0, -3], [-3, -6, -3]], "nearest_image_Å": 10.7}, "run_times": ["a rough start in PBEsol or PBEsol+U, an HSE06 relaxation, and the couplings in HSE06 and then in the three other methods, in VASP (216 atoms): 2,562 s on 16 vCPUs (AMD EPYC)."]}